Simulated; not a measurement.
{"series": "Binding of C₆H₄O₂²⁻, to give Cr(III) with n × catecholate, at a net charge of +3 − 2n", "what_changes": "the number of ligands, n", "about": "These values are gathered from the members' own records, and the series may have further members that aren't given here. A pair of members is compared in the methods that have both. The methods disagree on it if two put it in opposite orders, each by more than any stated margin, and it's otherwise too close to tell if one is within that margin. Signs are counted likewise. A percentage is null where the mean size is within the margin. Agreement between methods doesn't show that they're right.", "quantities": [{"quantity": "log₁₀ K of binding, with 12 outer waters", "methods_and_checks": ["Single points in def2-TZVPD and SMD water, with any CCSD(T) in a local approximation (DLPNO) and near its basis limit, on B3LYP-D4's structures and vibrations of the lowest forms that a learned potential proposed, at 25 °C. Any CCSD(T) has ωB97M-V's outer waters. All methods share their arrangements, which scatter by about 6 kJ/mol a solute, so small differences between members may be chance. Against 553 binding constants that were measured, or follow from measured constants, ωB97M-V's values with 12 outer waters were 2.5 powers of ten off on average (50% of their mean size), with a mean error of +1.8. The other methods' average misses were: PBE0-D3(BJ) 3.3, r²SCAN-D4 2.9, CCSD(T) 2.5 (on 131). Between like-charged cases that differ only in the ion or the ligand, the 2741 changes were off by 67% of their measured mean size, and 92% of the 1754 of a power of ten or more had the right sign. Within one oxidation state, the 2708 changes were off by 67% of their measured mean size, and 92% of the 1736 of a power of ten or more had the right sign. The check of ωB97M-V, whose marks were 2 powers of ten, 50% and 85%, was missed."], "members": [{"member": "n = 1", "note": "[Cr(H₂O)₆]³⁺ + C₆H₄O₂²⁻ ⇌ [Cr(C₆H₄O₂)(H₂O)₄]⁺ + 2 H₂O.", "ωB97M-V": 22.7, "PBE0-D3(BJ)": 22.1, "r²SCAN-D4": 20.8}, {"member": "n = 2", "note": "[Cr(C₆H₄O₂)(H₂O)₄]⁺ + C₆H₄O₂²⁻ ⇌ [Cr(C₆H₄O₂)₂(H₂O)₂]⁻ + 2 H₂O.", "ωB97M-V": 18.7, "PBE0-D3(BJ)": 17.7, "r²SCAN-D4": 16.4}], "agreement": {"margin": 0.5, "all methods": {"on_each_member's_sign": {"agree": 2, "disagree": 0}, "on_each_pair's_order": {"agree": 1, "disagree": 0}}, "PBE0-D3(BJ) against ωB97M-V": {"on_each_member's_sign": {"agree": 2, "disagree": 0}, "on_each_pair's_order": {"agree": 1, "disagree": 0}, "mean_difference": -0.8, "mean_absolute_difference_as_percent_of_the_mean_size": 3.9, "mean_absolute_difference_in_changes_between_members_as_percent_of_their_mean_size": 10.0}, "r²SCAN-D4 against ωB97M-V": {"on_each_member's_sign": {"agree": 2, "disagree": 0}, "on_each_pair's_order": {"agree": 1, "disagree": 0}, "mean_difference": -2.1, "mean_absolute_difference_as_percent_of_the_mean_size": 10.1, "mean_absolute_difference_in_changes_between_members_as_percent_of_their_mean_size": 10.0}}}, {"quantity": "log₁₀ K of binding, with no outer waters", "methods_and_checks": ["Single points in def2-TZVPD and SMD water, with any CCSD(T) in a local approximation (DLPNO) and near its basis limit, on B3LYP-D4's structures and vibrations of the lowest forms that a learned potential proposed, at 25 °C. Each species' form was chosen by ωB97M-V, allowing for outer waters, and so needn't be its lowest without them, or in another method. Against 553 binding constants that were measured, or follow from measured constants, ωB97M-V's values with no outer waters were 9.3 powers of ten off on average (185% of their mean size), with a mean error of +9.3. The other methods' average misses were: PBE0-D3(BJ) 10.0, r²SCAN-D4 10.1, LC-ωPBE-D3(BJ) 10.4, CCSD(T) 9.1 (on 188). Between like-charged cases that differ only in the ion or the ligand, the 2741 changes were off by 121% of their measured mean size, and 93% of the 1754 of a power of ten or more had the right sign. Within one oxidation state, the 2708 changes were off by 120% of their measured mean size, and 93% of the 1736 of a power of ten or more had the right sign. The check of ωB97M-V, whose marks were 2 powers of ten, 50% and 85%, was missed."], "members": [{"member": "n = 1", "note": "[Cr(H₂O)₆]³⁺ + C₆H₄O₂²⁻ ⇌ [Cr(C₆H₄O₂)(H₂O)₄]⁺ + 2 H₂O.", "ωB97M-V": 46.1, "PBE0-D3(BJ)": 46.2, "r²SCAN-D4": 46.5, "LC-ωPBE-D3(BJ)": 47.2}, {"member": "n = 2", "note": "[Cr(C₆H₄O₂)(H₂O)₄]⁺ + C₆H₄O₂²⁻ ⇌ [Cr(C₆H₄O₂)₂(H₂O)₂]⁻ + 2 H₂O.", "ωB97M-V": 31.4, "PBE0-D3(BJ)": 31.0, "r²SCAN-D4": 31.1, "LC-ωPBE-D3(BJ)": 32.0}], "agreement": {"margin": 0.5, "all methods": {"on_each_member's_sign": {"agree": 2, "disagree": 0}, "on_each_pair's_order": {"agree": 1, "disagree": 0}}, "PBE0-D3(BJ) against ωB97M-V": {"on_each_member's_sign": {"agree": 2, "disagree": 0}, "on_each_pair's_order": {"agree": 1, "disagree": 0}, "mean_difference": -0.15, "mean_absolute_difference_as_percent_of_the_mean_size": 0.6, "mean_absolute_difference_in_changes_between_members_as_percent_of_their_mean_size": 3.4}, "r²SCAN-D4 against ωB97M-V": {"on_each_member's_sign": {"agree": 2, "disagree": 0}, "on_each_pair's_order": {"agree": 1, "disagree": 0}, "mean_difference": 0.05, "mean_absolute_difference_as_percent_of_the_mean_size": 0.9, "mean_absolute_difference_in_changes_between_members_as_percent_of_their_mean_size": 4.8}, "LC-ωPBE-D3(BJ) against ωB97M-V": {"on_each_member's_sign": {"agree": 2, "disagree": 0}, "on_each_pair's_order": {"agree": 1, "disagree": 0}, "mean_difference": 0.85, "mean_absolute_difference_as_percent_of_the_mean_size": 2.2, "mean_absolute_difference_in_changes_between_members_as_percent_of_their_mean_size": 3.4}}}, {"quantity": "the product's shortest bond from the centre to that ligand, in Å", "methods_and_checks": ["B3LYP-D4 in C-PCM water, with no outer waters. Each species' form was chosen by ωB97M-V, allowing for outer waters, and so needn't be its lowest without them, or in another method."], "members": [{"member": "n = 1", "note": "In [Cr(C₆H₄O₂)(H₂O)₄]⁺.", "B3LYP-D4": 1.899}, {"member": "n = 2", "note": "In [Cr(C₆H₄O₂)₂(H₂O)₂]⁻.", "B3LYP-D4": 1.938}]}]}